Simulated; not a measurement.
{"formula": "BaGa4Se7", "space_group": "Pc", "property": "an insulator's gap by GW with its levels iterated, and r²SCAN's screening held", "method": {"name": "evGW₀, starting from the crystal as relaxed in r²SCAN+rVV10", "program": "VASP 6.6.1; our DFT code", "as_run": ["evGW₀, by VASP on top of our DFT code's G₀W₀, on the structure that r²SCAN+rVV10 relaxed in our DFT code, without spin–orbit coupling or phonons. The levels in G are iterated, while the orbitals and the screening stay r²SCAN's."], "by_quantity": ["band gap, least direct gap: evGW₀"], "in_general": "The quasiparticle levels are put back into the Green's function until they reproduce themselves, while the orbitals and the screening stay r²SCAN's. That suits s and p semiconductors, and fails where r²SCAN's bands are poor. Spin–orbit coupling and phonons are left out. On nine simple solids it missed measured gaps, with phonons' effect removed, by 0.1 eV on average and 0.4 at worst. Our DFT code calculates the first step and VASP the further cycles. Our own scripts extrapolate the first step in plane waves and k-points, add the cycles' change, and interpolate onto denser bands."}, "notes": ["evGW₀, by VASP on top of our DFT code's G₀W₀, on the structure that r²SCAN+rVV10 relaxed in our DFT code, without spin–orbit coupling or phonons. The levels in G are iterated, while the orbitals and the screening stay r²SCAN's.", "Convergence: the first step is our DFT code's, extrapolated in its k-mesh and basis, with a remainder that is fitted to higher cutoffs in small cells. What the cycles add to it is VASP's, on 2 k-points with the screening cut off at 100 eV. The numerical error is about ±0.11 eV, its largest part from the cycles' k-mesh."], "values": {"band_gap_by_evGW₀_in_eV": 3.24, "least_direct_gap_by_evGW₀_in_eV": 3.24}, "structure": {"cell": {"a": 7.648, "b": 6.523, "c": 14.711, "beta": 121.09}, "sites": [["Ba", "2a", 0, 0.1457, 0], ["Ga", "2a", 0.0737, 0.3431, 0.3194], ["Ga", "2a", 0.3287, 0.1359, 0.8219], ["Ga", "2a", 0.558, 0.3351, 0.3059], ["Ga", "2a", 0.5669, 0.4896, 0.0471], ["Se", "2a", 0.2387, 0.3928, 0.5048], ["Se", "2a", 0.2366, 0.481, 0.7373], ["Se", "2a", 0.4673, 0.0097, 0.2231], ["Se", "2a", 0.5622, 0.1339, 0.0082], ["Se", "2a", 0.7492, 0.4696, 0.7429], ["Se", "2a", 0.7826, 0.3514, 0.4929], ["Se", "2a", 0.9968, 0.0041, 0.7672]], "relaxed_in": "r²SCAN+rVV10", "starting_structure": "a measured one from the Crystallography Open Database"}, "notes_on_the_results": {"notes": ["Band gap by evGW₀: 3.24 eV, direct, at Γ.", "Between the two edge states r²SCAN gives a gap of 2.14 eV, one step of GW from it gives 3.08 and evGW₀ gives 3.24.", "One step keeps only the share Z of the correction, 0.78 at the top and 0.80 at the bottom, and iterating the levels restores part of the rest."], "on_the_method": {"caveats": ["The numerical error is about ±0.11 eV, its largest part from the cycles' k-mesh."], "uncertainty_of_the_calculation": {"band gap": "0.11 eV"}}}, "run_times": {"this_calculation": ["Our DFT code, G₀W₀@r²SCAN quasiparticle energies with their ground state, 2 runs (24 atoms): 46 s (2 k-points, 1,742 bands, 105 eV screening cutoff) and 56 s (4 k-points, 1,601 bands, 100 eV screening cutoff) on 16 vCPUs (AMD EPYC).", "Our DFT code, G₀W₀@r²SCAN quasiparticle energies with their ground state, 3 runs (24 atoms): from 56 s (8 k-points, 1,601 bands, 100 eV screening cutoff) to 4.6 min (2 k-points, 6,189 bands, 260 eV screening cutoff) on 60 vCPUs (AMD EPYC), summing to 7.6 min.", "Our DFT code, G₀W₀@r²SCAN quasiparticle energies with their ground state (24 atoms, 2 k-points, 1,601 bands, 100 eV screening cutoff): 58 s on 4 vCPUs (Intel Xeon).", "Our DFT code, r²SCAN+rVV10 single point with band energies (24 atoms, 18 k-points, bands at 1 k-point): 42 s on 4 vCPUs (Intel Xeon)."]}}